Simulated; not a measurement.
{"formula": "MgPd2In", "space_group": "P4/mmm", "property": "Bader charges", "method": {"name": "r²SCAN, with Bader's analysis of the density", "program": "our DFT code", "known_error": "In our tests on over 100 crystals, our DFT code's and VASP's mean charges of an element differed by 0.01 e in the median, and by about 0.3 e at most, in perchlorates, where our DFT code's match a calculation with all the electrons."}, "notes": ["A Bader charge is not an oxidation state: in a salt it's usually smaller, and in an alloy it also counts how the atoms share the space.", "Our own script averages the atoms' charges, and gives any maximum of the density on a bond between two like atoms of a non-metal or metalloid to those atoms.", "Electrons between the atoms, as in an electride, count as an atom's unless the density has a maximum there."], "structure": {"cell": {"a": 3.249, "c": 6.306}, "sites": [["Mg", "1a", 0, 0, 0], ["Pd", "2h", 0.5, 0.5, 0.2472], ["In", "1b", 0, 0, 0.5]], "relaxed_in": "r²SCAN", "starting_structure": "a calculated one from the Open Quantum Materials Database"}, "values": {"mean_charges_e": {"Mg": 1.59, "Pd": -1.08, "In": 0.56}, "mean_basin_volumes_Å3": {"Mg": 5.6, "Pd": 22.3, "In": 16.4}}, "ground_state": {"method": "r²SCAN", "program": "our DFT code", "energy_above_hull_meV_per_atom": 42, "magnetic_order": "none"}, "notes_on_the_results": {"notes": ["The remaining notes are on the crystal's structure and ground state.", "The crystal lies 42 meV per atom above another structure of this formula, one from the Materials Project in space group Fm-3m."]}, "run_times": {"this_property": ["Our DFT code, r²SCAN single point with Bader charges (4 atoms, 3,150 k-points): 14 s on 4 vCPUs (Intel Xeon)."]}}